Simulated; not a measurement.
{"formula": "CdS", "space_group": "P6_3mc", "property": "an insulator's gap by self-consistent GW, with excitons in the screening", "method": {"name": "QSGW with the vertex, starting from the crystal as relaxed in r²SCAN+rVV10", "program": "VASP 6.6.1; our DFT code", "as_run": ["QSGW with the vertex, by VASP on top of our DFT code's G₀W₀, on the structure that r²SCAN+rVV10 relaxed in our DFT code, without spin–orbit coupling or phonons. Starting from HSE06, the levels and orbitals are iterated in both G and the screening, first plainly and then with the attraction between electrons and holes in the screening."], "by_quantity": ["band gap, least direct gap: QSGW with the vertex"], "in_general": "Quasiparticle self-consistent GW, with a vertex that adds the attraction between electrons and holes to its screening, and so removes most of plain QSGW's excess. A like method missed measured gaps by 0.3 eV on average over 101 crystals (Großmann and colleagues, 2025). Spin–orbit coupling and phonons, which both narrow gaps, are left out. Our DFT code calculates the first step and VASP the further cycles. Our own scripts extrapolate the first step in plane waves and k-points, add the cycles' change, corrected for their coarse mesh, and interpolate onto denser bands.", "caveats": ["The vertex's step is from 18 k-points, with 18 filled bands and 30 empty ones. The numerical error is about ±0.16 eV, its largest part from the vertex's bands and cycles."]}, "notes": ["QSGW with the vertex, by VASP on top of our DFT code's G₀W₀, on the structure that r²SCAN+rVV10 relaxed in our DFT code, without spin–orbit coupling or phonons. Starting from HSE06, the levels and orbitals are iterated in both G and the screening, first plainly and then with the attraction between electrons and holes in the screening.", "The attraction between electrons and holes makes the electrons screen more strongly, and that is what narrows the gap."], "structure": {"cell": {"a": 4.146, "c": 6.731}, "sites": [["Cd", "2b", "1/3", "2/3", 0], ["S", "2b", "1/3", "2/3", 0.3773]], "relaxed_in": "r²SCAN+rVV10", "starting_structure": "a measured one from the Crystallography Open Database"}, "values": {"band_gap_by_QSGW_with_the_vertex_in_eV": 2.7, "least_direct_gap_by_QSGW_with_the_vertex_in_eV": 2.7}, "notes_on_the_results": {"notes": ["Band gap by QSGW with the vertex: 2.70 eV, direct, at Γ.", "Between the two edge states HSE06 gives a gap of 2.23 eV, one step of GW from it gives 2.75, QSGW gives 3.07 and QSGW with the vertex gives 2.70."], "on_the_method": {"uncertainty_of_the_calculation": {"band gap": "0.16 eV"}}}, "run_times": {"this_calculation": ["Our DFT code, G₀W₀@HSE06 quasiparticle energies with their ground state, 2 runs (4 atoms, 253 bands, 100 eV screening cutoff): 2.0 min (4×4×4 k-mesh) and 6.2 min (108 k-points) on 4 vCPUs (Intel Xeon).", "Our DFT code, G₀W₀@r²SCAN quasiparticle energies with their ground state, 4 runs (4 atoms, 2×2×2 k-mesh): from 7 s (253 bands, 100 eV screening cutoff) to 10 min (1,846 bands, 400 eV screening cutoff) on 4 vCPUs (Intel Xeon), summing to 12 min.", "Our DFT code, r²SCAN+rVV10 single point with band energies (4 atoms, 144 k-points, bands at 23 k-points): 5 s on 4 vCPUs (Intel Xeon)."]}}